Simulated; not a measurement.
{"guest": "Ru", "face": "TiSi(210)", "about": "Ru in place of Ti, from the face inwards. That bears on whether it gathers at the face of a growing film of TiSi, or is buried in it. The face was cut from the crystal with a = 6.52, b = 3.63, c = 4.99 Å, with Si and Ti outermost.", "method": "Plane-wave PAW DFT in VASP 6.6.1, with its usual datasets at 450 eV. rev-vdW-DF2 made the structures, from the proposals of the learned potential PET-MAD. RPBE, BEEF-vdW and r²SCAN+rVV10 are single points on those, with all lengths scaled to each one's own lattice. The face is an ideal one, in a small cell with no other defect, and energies are electronic unless they say otherwise. The slab is Ti40Si40, 10.6 Å thick with its lowest 24 atoms held, in a cell of 0.97 nm² by 24 Å. Its k-mesh is 2×2 shifted for structures and 3×4 shifted for energies, which are extrapolated from a Gaussian smearing of 0.2 eV, and have a dipole correction. The slab's runs have no spin, and each state was tested for a magnet from one start in rev-vdW-DF2. Against rev-vdW-DF2's, lengths are +1.0% in RPBE, +0.1% in BEEF-vdW, -0.2% in r²SCAN+rVV10. The guest is counted from solid Ru, and the atom that it replaces from solid Ti, which needn't be in equilibrium with this compound.", "search": "One Ti atom was replaced in each of 4 of its planes. At each site, PET-MAD relaxed 32 starts up to 1.5 Å off the site, and DFT the lowest one or two that stayed within 2.4 Å of it and left the other atoms on theirs. Any structure in which whole planes of the film had slid was set aside, even if lower, since these values are for the unfaulted film. The guest may be lower between the atoms, on top of the face, or where a neighbour has filled the site, none of which is sought here, and nor is any barrier.", "known_errors": ["Our check against measurements, mostly quoted ones, had only lone atoms in pure metals, with no halogen and only two on a lattice site. It added the interstitials' zero-point energies. For the deepest H's energy against the enthalpy of solution in the bulk, in 14 cases (H), rev-vdW-DF2 was off by a mean 0.11 eV (24% of their mean size), and by 21% in the changes between them, which met our mark. The first figure is 42% in RPBE, 52% in BEEF-vdW and 23% in r²SCAN+rVV10. For the face's state against the deepest, beside the enthalpy of segregation, in 15 cases (C, S, Si and H), rev-vdW-DF2 was off by a mean 0.29 eV (23% of their mean size), and by 56% in the changes between them, which missed our mark. The first figure is 25% in RPBE, 25% in BEEF-vdW and 30% in r²SCAN+rVV10. Those on a lattice site were off by 0.70 eV (50%) and 0.75 eV (79%), against measurements that we had marked beforehand as weak.", "In random samples, the differences between a case's states and tops moved by a mean 0.01 eV (1% of their mean size) and at most 0.10 eV, in 174 cases, with two more k-points each way in rev-vdW-DF2. Lone atoms' formation energies then moved by a mean 0.01 eV (1% of their mean size) and at most 0.14 eV, in 171 cases. The Bader charges' grid wasn't tested.", "Our DFT code, a second code with its own datasets, differed on the energies between states and tops by a mean 0.02 eV (1% of their mean size) and at most 0.14 eV, in 122 cases, and in r²SCAN+rVV10 by a mean 0.02 eV (1% of their mean size) and at most 0.15 eV, in 122 cases. It didn't repeat the formation energies.", "On lattice sites, a larger slab moved those differences in rev-vdW-DF2 by a mean 0.11 eV (13% of their mean size) and at most 0.53 eV, in 18 cases, and the formation energies by a mean 0.09 eV (5% of their mean size) and at most 0.59 eV, in 20 cases.", "Between the atoms, a larger slab moved those differences in rev-vdW-DF2 by a mean 0.08 eV (4% of their mean size) and at most 0.37 eV, in 9 cases, and the formation energies by a mean 0.05 eV (4% of their mean size) and at most 0.20 eV, in 9 cases.", "With three times the starts, on the same potential, 1 of 119 states and 1 of 15 tops were new or over 0.05 eV lower."], "sites": [{"site_under_the_outermost_atoms_Å": 0.4, "the_guest_lies": "in the site", "formation_energy_eV": {"rev-vdW-DF2": 0.34, "RPBE": 0.24, "BEEF-vdW": 0.23, "r²SCAN+rVV10": 0.35, "range": "0.12 eV, 41% of their mean size", "signs": "agree"}, "energy_over_that_at_5.1_Å_eV": {"rev-vdW-DF2": -1.03, "RPBE": -1.01, "BEEF-vdW": -1.01, "r²SCAN+rVV10": -1.07, "range": "0.06 eV, 6% of their mean size", "signs": "agree"}, "in_rev-vdW-DF2": {"move_off_the_site_Å": 0.26, "height_over_the_clean_face's_outermost_atoms_Å": -0.68, "nearest_neighbours_Å": {"Si": [2.31, 2.47, 2.48, 2.6, 2.6], "Ti": [2.78]}, "bader_charge_e": -0.81, "largest_move_of_a_film_atom_Å": 0.15, "it_and_its_neighbours_Å": "Ru 0.00 0.00 -0.68; Si 0.91 -0.93 -2.59; Si -1.58 1.90 -0.65; Si 2.18 0.99 -0.04; Si -1.53 -1.99 -0.02; Si 0.69 -2.50 -0.67; Ti -0.76 1.02 -3.15"}}, {"site_under_the_outermost_atoms_Å": 0.8, "the_guest_lies": "in the site", "formation_energy_eV": {"rev-vdW-DF2": 0.77, "RPBE": 0.68, "BEEF-vdW": 0.64, "r²SCAN+rVV10": 0.81, "range": "0.17 eV, 23% of their mean size", "signs": "agree"}, "energy_over_that_at_5.1_Å_eV": {"rev-vdW-DF2": -0.6, "RPBE": -0.57, "BEEF-vdW": -0.6, "r²SCAN+rVV10": -0.61, "range": "0.04 eV, 7% of their mean size", "signs": "agree"}, "in_rev-vdW-DF2": {"move_off_the_site_Å": 0.19, "height_over_the_clean_face's_outermost_atoms_Å": -1.02, "nearest_neighbours_Å": {"Si": [2.35, 2.52, 2.54, 2.57, 2.6, 2.81]}, "bader_charge_e": -0.7, "largest_move_of_a_film_atom_Å": 0.13, "it_and_its_neighbours_Å": "Ru 0.00 0.00 -1.02; Si 0.18 0.00 -3.36; Si -2.23 -1.13 -0.71; Si -0.55 2.28 -0.07; Si 2.56 0.01 -0.73; Si -2.03 0.46 -2.58; Si 1.64 -2.05 -0.03"}}, {"site_under_the_outermost_atoms_Å": 3.1, "the_guest_lies": "in the site", "formation_energy_eV": {"rev-vdW-DF2": 1.31, "RPBE": 1.21, "BEEF-vdW": 1.18, "r²SCAN+rVV10": 1.38, "range": "0.20 eV, 16% of their mean size", "signs": "agree"}, "energy_over_that_at_5.1_Å_eV": {"rev-vdW-DF2": -0.06, "RPBE": -0.04, "BEEF-vdW": -0.06, "r²SCAN+rVV10": -0.04, "range": "0.02 eV, of values near zero", "signs": "agree"}, "in_rev-vdW-DF2": {"move_off_the_site_Å": 0.14, "height_over_the_clean_face's_outermost_atoms_Å": -3.12, "nearest_neighbours_Å": {"Si": [2.48, 2.56, 2.58, 2.59, 2.61, 2.74, 2.76], "Ti": [2.97]}, "bader_charge_e": -0.59, "largest_move_of_a_film_atom_Å": 0.13, "it_and_its_neighbours_Å": "Ru 0.00 0.00 -3.12; Si -2.15 -1.20 -3.35; Si -0.53 2.45 -2.61; Si 0.29 0.06 -5.68; Si 2.57 0.13 -3.40; Si 1.69 -1.93 -2.59; Si -1.95 0.56 -4.96; Si 0.28 -1.18 -0.64; Ti -0.31 1.25 -0.44"}}, {"site_under_the_outermost_atoms_Å": 5.1, "the_guest_lies": "in the site", "formation_energy_eV": {"rev-vdW-DF2": 1.37, "RPBE": 1.25, "BEEF-vdW": 1.24, "r²SCAN+rVV10": 1.42, "range": "0.18 eV, 14% of their mean size", "signs": "agree"}, "in_rev-vdW-DF2": {"move_off_the_site_Å": 0.03, "height_over_the_clean_face's_outermost_atoms_Å": -5.14, "nearest_neighbours_Å": {"Si": [2.51, 2.51, 2.52, 2.52, 2.55, 2.7, 2.74]}, "bader_charge_e": -0.61, "largest_move_of_a_film_atom_Å": 0.11, "it_and_its_neighbours_Å": "Ru 0.00 0.00 -5.14; Si -1.61 1.83 -5.72; Si 2.27 1.08 -5.00; Si -0.21 -0.11 -2.63; Si 0.82 -0.81 -7.38; Si -1.56 -2.00 -4.94; Si 0.63 -2.56 -5.74; Si 0.73 1.96 -3.38"}}], "run_times": ["rev-vdW-DF2 single points on a crystal at several volumes in VASP, 3 runs (2 to 8 atoms): 370 to 549 s each on 16 vCPUs (AMD EPYC, Intel Xeon).", "RPBE single points on a crystal at several volumes in VASP, 3 runs (2 to 8 atoms): 45 to 211 s each on 16 vCPUs (AMD EPYC, Intel Xeon).", "BEEF-vdW single points on a crystal at several volumes in VASP, 3 runs (2 to 8 atoms): 384 to 566 s each on 16 vCPUs (AMD EPYC, Intel Xeon).", "r²SCAN+rVV10 single points on a crystal at several volumes in VASP, 3 runs (2 to 8 atoms): 132 to 863 s each on 16 vCPUs (AMD EPYC).", "a search with the learned potential PET-MAD, 5 runs (80 atoms): 33 to 93 s each on 16 vCPUs (AMD EPYC, Intel Xeon).", "rev-vdW-DF2 relaxation of a slab in VASP, with the learned potential PET-MAD choosing the steps, 6 runs (80 atoms): 752 to 1,280 s each on 16 vCPUs (AMD EPYC, Intel Xeon).", "rev-vdW-DF2 single point on a slab in VASP, with Bader's charges by critic2, 5 runs (80 atoms): 1,009 to 4,116 s each on 16 vCPUs (AMD EPYC, Intel Xeon).", "RPBE, BEEF-vdW and r²SCAN+rVV10 single points on a slab in VASP, 5 runs (80 atoms): 6,242 to 10,231 s each on 16 vCPUs (AMD EPYC, Intel Xeon).", "rev-vdW-DF2 test for spin in VASP, 5 runs (80 atoms): 1,168 to 11,325 s each on 16 vCPUs (AMD EPYC)."]}